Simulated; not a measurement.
{"formula": "La2Rh3IrGa4", "space_group": "P-4m2", "property": "optical response and colour of a metal", "method": {"name": "r²SCAN", "program": "dft", "known_error": "In our tests on 21 metals, its reflectance near 633 nm missed the measured one by 4 percentage points in the median, but by 19 to 28 in copper, TiN and AuAl₂, and in an earlier test by 38 in VN."}, "notes": ["The spectrum is that of independent particles, without local fields or spin–orbit coupling. The free electrons' damping isn't calculated, but taken as 0.1 eV. The transitions between bands are smeared by 0.1 eV, and their lifetimes, which would smooth peaks and dips, are left out.", "A reflectance is a flat surface's at normal incidence, and the colour is that of its mirror reflection in daylight. They and ε are means over polarisations. The film is free-standing and has that mean ε, and the sunlight is AM1.5G. The sphere is far smaller than the wavelength, and a value for a range is a mean over photon energy.", "r²SCAN misplaces the f levels of La, so the transitions from or to them are unreliable.", "The lowest plasmon is taken as the first energy at which ε₁ rises through zero with an ε₂ under 2, or under 5 if that zero is sharp. The strongest peak of energy loss can lie far higher. Over 8 eV ε₁ often grazes zero, so the plasmon can be many eV wide, and another zero could have counted. Its energy hasn't been tested against measurement."], "values": {"unscreened_plasma_energy_of_free_electrons_eV": 4.36, "least_unscreened_plasma_energy_over_polarisations_eV": 3.33, "polarisation_of_plasmon_and_onset": "along c", "lowest_plasmon_eV": 13.92, "interband_onset_eV": null, "reflectance_percent": {"450 nm": 49, "550 nm": 54, "633 nm": 54, "650 nm": 54}, "permittivity_at_633_nm": {"ε1": -0.13, "ε2": 21}, "interband_ε2": {"0.5 eV": 34, "0.75 eV": 29, "1 eV": 22, "1.25 eV": 24, "1.5 eV": 23, "2 eV": 21, "3 eV": 11, "5 eV": 7.4}, "plasmonic_quality_−ε1/ε2_at_633_nm": 0.01, "colour_CIELAB": {"L*": 78, "a*": 0, "b*": 5, "C*": 5}, "sunlight_absorbed_by_an_opaque_piece_percent": 42, "daylight_through_a_10_nm_film_percent": 25, "width_of_hyperbolic_range_eV": 0.0, "absorption_of_a_small_sphere_in_water_um2_per_um3": {"400 to 700 nm": 19, "700 to 1350 nm": 5.9}, "mean_interband_ε2_from_800_to_2500_nm": 26}, "structure": {"cell": {"a": 4.31, "c": 10.127}, "sites": [["La", "2g", 0, 0.5, 0.2517], ["Rh", "1a", 0, 0, 0], ["Rh", "1b", 0.5, 0.5, 0], ["Rh", "1c", 0.5, 0.5, 0.5], ["Ir", "1d", 0, 0, 0.5], ["Ga", "2g", 0, 0.5, 0.6197], ["Ga", "2g", 0, 0.5, 0.8826]], "relaxed_in": "r²SCAN", "starting_structure": "a guess, made by putting other elements into another crystal's structure, and relaxing or resizing it with learned potentials"}, "ground_state": {"method": "r²SCAN", "program": "dft", "energy_above_hull_meV_per_atom": 0, "magnetic_order": "none"}, "notes_on_the_results": {"notes": ["The free electrons' plasma energy is 4.36 eV (3.3 across c and 5.9 along c). The plasmon is given for light polarised along c, where the crystal conducts best. That polarisation's ε₁ first rises through zero at 2.15 eV, but with an ε₂ of 8.2 that is too damped to count as a plasmon. The lowest zero that is sharp, or has little loss, is the plasmon at 13.92 eV.", "For light polarised along c, the ε₂ of the transitions between bands is already over 1 at 0.3 eV, the lowest energy that is looked at, so no onset is given. A clear window, in which it stays under 1 just above the plasmon, is looked for only where the plasmon lies under 5 eV.", "At 633 nm, by axis, ε is 1.0 + 27i across c and −2.5 + 8.7i along c. Depending on the polarisation, it reflects 58% across c and 47% along c, a contrast of 11 points.", "The absorption of a small sphere of it in water has no strong, clear peak between 0.5 and 5 eV, but rises to 60 μm² per μm³ by 5 eV. The sphere's plasmon needs ε₁ near −3.5 and a small ε₂.", "From 2.16 eV to 4.63 eV, ε₁ is negative for one polarisation and positive for another, and that is the widest of several such stretches. But to count as hyperbolic it has to be larger in size than ε₂ in both, and no such range is 0.05 eV wide. Within that stretch it comes nearest at 3.32 eV, where ε is −3.1 + 9.1i across c and 3.0 + 7.6i along c."]}, "run_times": {"this_property": ["r²SCAN single point with independent-particle optics (10 atoms, 294 k-points, 147-point k-mesh for the optics, 173 bands, k·p interpolation between the k-points): 2.4 min on 4 vCPUs (AMD EPYC)."]}}